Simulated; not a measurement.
{"formula": "Lu3ScO6", "space_group": "R-3", "property": "electric field gradients and quadrupole couplings", "method": {"name": "r²SCAN", "program": "dft", "known_error": "In our tests on 74 crystals, 83 quadrupole couplings of various elements lay typically 10% from the measured ones, and within 25% four times in five, though small ones can be far off."}, "notes": ["The gradients are for atoms at rest. Vzz is the tensor's principal value of largest size. A coupling is the size of eQVzz/h, for the isotope's tabulated quadrupole moment Q (Stone, IAEA, INDC(NDS)-0833, 2021). A site's number counts its element's sites in the structure's order.", "Spin–orbit coupling is left out, which can move the gradients at and beside Lu. In our tests it moved some heavy elements' by next to nothing, and Bi's in Bi₂Se₃ by over half.", "The remaining notes are on the crystal's structure and ground state.", "The gap in r²SCAN is typically 20 to 30% too narrow, by our tests."], "values": {"sites": {"Lu": {"Vzz_1e21_V_per_m2": -16.7, "asymmetry": 0.47, "isotope": "175Lu", "quadrupole_coupling_size_MHz": 1411, "highest_NQR_line_MHz": 295}, "Sc1": {"Vzz_1e21_V_per_m2": -2.72, "asymmetry": 0.0, "Vzz_axis": "along c", "isotope": "45Sc", "quadrupole_coupling_size_MHz": 14.5, "highest_NQR_line_MHz": 3.1}, "Sc2": {"Vzz_1e21_V_per_m2": 3.46, "asymmetry": 0.0, "Vzz_axis": "along c", "isotope": "45Sc", "quadrupole_coupling_size_MHz": 18.4, "highest_NQR_line_MHz": 3.94}, "O1": {"Vzz_1e21_V_per_m2": 0.71, "asymmetry": 0.18, "isotope": "17O", "quadrupole_coupling_size_MHz": 0.438, "highest_NQR_line_MHz": 0.131}, "O2": {"Vzz_1e21_V_per_m2": -1.46, "asymmetry": 0.55, "isotope": "17O", "quadrupole_coupling_size_MHz": 0.902, "highest_NQR_line_MHz": 0.257}}}, "structure": {"cell": {"a": 9.266, "c": 10.786}, "sites": [["Lu", "18f", 0.0411, 0.2666, 0.2062], ["Sc", "3a", 0, 0, 0], ["Sc", "3b", 0, 0, 0.5], ["O", "18f", 0.0258, 0.2112, 0.4024], ["O", "18f", 0.0279, 0.1865, 0.8771]], "relaxed_in": "r²SCAN", "starting_structure": "a guess, made by putting other elements into another crystal's structure, and relaxing or resizing it with learned potentials"}, "ground_state": {"method": "r²SCAN", "program": "dft", "energy_above_hull_meV_per_atom": 0, "magnetic_order": "none"}, "run_times": {"this_property": ["r²SCAN single point with electric field gradients (20 atoms, 160 k-points): 10 s on 16 vCPUs (AMD EPYC)."]}}